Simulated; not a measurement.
{"series": "A metal's adatom takes a ligand from the terrace and desorbs (the metal and its face: Ru on Ru(10-10); the atoms of that element that it already has: 3; its other ligands, which are O atoms: 0; the atoms of that element on the cell's terrace: 4)", "what_changes": "the element that it takes", "about": "These values are gathered from the members' own records, and the series may have further members that aren't given here. A pair of members is compared in the methods that have both. The methods disagree on it if two put it in opposite orders, each by more than any stated margin, and it's otherwise too close to tell if one is within that margin. Signs are counted likewise. A percentage is null where the mean size is within the margin. Agreement between methods doesn't show that they're right.", "quantities": [{"quantity": "the reaction energy of the ligand's uptake, to the lowest adsorbed product found, in eV", "methods_and_checks": [{"for": ["O"], "about": "Plane-wave PAW DFT on slabs in the DFT code, with no zero-point terms. A learned potential proposed the structures, r²SCAN+rVV10 converged them, and any other method is a single point on those. This sort of step hasn't been checked against measurements. In a related check of 14 measured bonds of H, O, Cl and I atoms to metals, r²SCAN+rVV10 overbound by a mean 12% (28% in the four with a halogen), where RPBE erred by 5%. RPBE has no dispersion term, so can put a state that dispersion binds, as it does a large adsorbed molecule, far too high. The methods' agreement is therefore also counted without it."}, {"for": ["F", "Cl"], "about": "Plane-wave PAW DFT on slabs in the DFT code, with no zero-point terms. A learned potential proposed the structures, r²SCAN+rVV10 converged them, and any other method is a single point on those. This sort of step hasn't been checked against measurements. In a related check of 14 measured bonds of H, O, Cl and I atoms to metals, r²SCAN+rVV10 overbound by a mean 12% (28% in the four with a halogen), where RPBE erred by 5%. The methods' agreement is therefore also counted without them."}], "members": [{"member": "O", "note": "Its own record lists a doubt.", "r²SCAN+rVV10": 0.02, "rev-vdW-DF2": 0.03, "RPBE": 0.01}, {"member": "F", "note": "Its own record lists a doubt.", "r²SCAN+rVV10": -0.53, "rev-vdW-DF2": -0.56, "RPBE": -0.49}, {"member": "Cl", "note": "Its own record lists a doubt.", "r²SCAN+rVV10": 0.1, "rev-vdW-DF2": 0.03, "RPBE": 0.04}], "agreement": {"margin": 0.03, "all methods but RPBE": {"on_each_member's_sign": {"agree": 1, "disagree": 0, "too_close_to_tell": 2}, "on_each_pair's_order": {"agree": 2, "disagree": 0, "too_close_to_tell": 1}}, "all methods": {"on_each_member's_sign": {"agree": 1, "disagree": 0, "too_close_to_tell": 2}, "on_each_pair's_order": {"agree": 2, "disagree": 0, "too_close_to_tell": 1}}, "rev-vdW-DF2 against r²SCAN+rVV10": {"on_each_member's_sign": {"agree": 1, "disagree": 0, "too_close_to_tell": 2}, "on_each_pair's_order": {"agree": 2, "disagree": 0, "too_close_to_tell": 1}, "mean_difference": -0.03, "mean_absolute_difference_as_percent_of_the_mean_size": 16.9, "mean_absolute_difference_in_changes_between_members_as_percent_of_their_mean_size": 12.7}, "RPBE against r²SCAN+rVV10": {"on_each_member's_sign": {"agree": 2, "disagree": 0, "too_close_to_tell": 1}, "on_each_pair's_order": {"agree": 2, "disagree": 0, "too_close_to_tell": 1}, "mean_difference": -0.01, "mean_absolute_difference_as_percent_of_the_mean_size": 16.9, "mean_absolute_difference_in_changes_between_members_as_percent_of_their_mean_size": 15.9}}}, {"quantity": "the desorption energy of the lowest adsorbed product found, in eV", "methods_and_checks": [{"for": ["O"], "about": "Plane-wave PAW DFT on slabs in the DFT code, with no zero-point terms. A learned potential proposed the structures, r²SCAN+rVV10 converged them, and any other method is a single point on those. This sort of step hasn't been checked against measurements. In a related check of 14 measured bonds of H, O, Cl and I atoms to metals, r²SCAN+rVV10 overbound by a mean 12% (28% in the four with a halogen), where RPBE erred by 5%. RPBE has no dispersion term, so can put a state that dispersion binds, as it does a large adsorbed molecule, far too high. The methods' agreement is therefore also counted without it."}, {"for": ["F", "Cl"], "about": "Plane-wave PAW DFT on slabs in the DFT code, with no zero-point terms. A learned potential proposed the structures, r²SCAN+rVV10 converged them, and any other method is a single point on those. This sort of step hasn't been checked against measurements. In a related check of 14 measured bonds of H, O, Cl and I atoms to metals, r²SCAN+rVV10 overbound by a mean 12% (28% in the four with a halogen), where RPBE erred by 5%. The methods' agreement is therefore also counted without them."}], "members": [{"member": "O", "note": "Its own record lists a doubt.", "r²SCAN+rVV10": 7.23, "rev-vdW-DF2": 6.5, "RPBE": 4.49}, {"member": "F", "note": "Its own record lists a doubt.", "r²SCAN+rVV10": 5.17, "rev-vdW-DF2": 4.98, "RPBE": 3.19}, {"member": "Cl", "note": "Its own record lists a doubt.", "r²SCAN+rVV10": 6.97, "rev-vdW-DF2": 6.74, "RPBE": 4.0}], "agreement": {"margin": 0.03, "all methods but RPBE": {"on_each_member's_sign": {"agree": 3, "disagree": 0}, "on_each_pair's_order": {"agree": 2, "disagree": 1}}, "all methods": {"on_each_member's_sign": {"agree": 3, "disagree": 0}, "on_each_pair's_order": {"agree": 2, "disagree": 1}}, "rev-vdW-DF2 against r²SCAN+rVV10": {"on_each_member's_sign": {"agree": 3, "disagree": 0}, "on_each_pair's_order": {"agree": 2, "disagree": 1}, "mean_difference": -0.383, "mean_absolute_difference_as_percent_of_the_mean_size": 5.9, "mean_absolute_difference_in_changes_between_members_as_percent_of_their_mean_size": 26.2}, "RPBE against r²SCAN+rVV10": {"on_each_member's_sign": {"agree": 3, "disagree": 0}, "on_each_pair's_order": {"agree": 3, "disagree": 0}, "mean_difference": -2.56, "mean_absolute_difference_as_percent_of_the_mean_size": 39.7, "mean_absolute_difference_in_changes_between_members_as_percent_of_their_mean_size": 48.1}}}, {"quantity": "the reaction energy, to the product in the gas, in eV", "methods_and_checks": [{"for": ["O"], "about": "Plane-wave PAW DFT on slabs in the DFT code, with no zero-point terms. A learned potential proposed the structures, r²SCAN+rVV10 converged them, and any other method is a single point on those. This sort of step hasn't been checked against measurements. In a related check of 14 measured bonds of H, O, Cl and I atoms to metals, r²SCAN+rVV10 overbound by a mean 12% (28% in the four with a halogen), where RPBE erred by 5%. RPBE has no dispersion term, so can put a state that dispersion binds, as it does a large adsorbed molecule, far too high. The methods' agreement is therefore also counted without it."}, {"for": ["F", "Cl"], "about": "Plane-wave PAW DFT on slabs in the DFT code, with no zero-point terms. A learned potential proposed the structures, r²SCAN+rVV10 converged them, and any other method is a single point on those. This sort of step hasn't been checked against measurements. In a related check of 14 measured bonds of H, O, Cl and I atoms to metals, r²SCAN+rVV10 overbound by a mean 12% (28% in the four with a halogen), where RPBE erred by 5%. The methods' agreement is therefore also counted without them."}], "members": [{"member": "O", "note": "Its own record lists a doubt.", "r²SCAN+rVV10": 7.25, "rev-vdW-DF2": 6.52, "RPBE": 4.51}, {"member": "F", "note": "Its own record lists a doubt.", "r²SCAN+rVV10": 4.64, "rev-vdW-DF2": 4.42, "RPBE": 2.7}, {"member": "Cl", "note": "Its own record lists a doubt.", "r²SCAN+rVV10": 7.07, "rev-vdW-DF2": 6.78, "RPBE": 4.03}], "agreement": {"margin": 0.03, "all methods but RPBE": {"on_each_member's_sign": {"agree": 3, "disagree": 0}, "on_each_pair's_order": {"agree": 2, "disagree": 1}}, "all methods": {"on_each_member's_sign": {"agree": 3, "disagree": 0}, "on_each_pair's_order": {"agree": 2, "disagree": 1}}, "rev-vdW-DF2 against r²SCAN+rVV10": {"on_each_member's_sign": {"agree": 3, "disagree": 0}, "on_each_pair's_order": {"agree": 2, "disagree": 1}, "mean_difference": -0.413, "mean_absolute_difference_as_percent_of_the_mean_size": 6.5, "mean_absolute_difference_in_changes_between_members_as_percent_of_their_mean_size": 19.5}, "RPBE against r²SCAN+rVV10": {"on_each_member's_sign": {"agree": 3, "disagree": 0}, "on_each_pair's_order": {"agree": 3, "disagree": 0}, "mean_difference": -2.57, "mean_absolute_difference_as_percent_of_the_mean_size": 40.7, "mean_absolute_difference_in_changes_between_members_as_percent_of_their_mean_size": 42.1}}}]}